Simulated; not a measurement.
{"formula": "Ta5Cr4Fe", "space_group": "P4/mmm", "property": "Bader charges", "method": {"name": "r²SCAN, with Bader's analysis of the density", "program": "our DFT code", "known_error": "In our tests on over 100 crystals, our DFT code's and VASP's mean charges of an element differed by 0.01 e in the median, and by about 0.3 e at most, in perchlorates, where our DFT code's match a calculation with all the electrons."}, "notes": ["Sites are numbered by element in the order of the structure's list, and are given only where an element's atoms differ by 0.05 e or more.", "A Bader charge is not an oxidation state: in a salt it's usually smaller, and in an alloy it also counts how the atoms share the space.", "Our own script averages the atoms' charges, and gives any maximum of the density on a bond between two like atoms of a non-metal or metalloid to those atoms.", "Electrons between the atoms, as in an electride, count as an atom's unless the density has a maximum there.", "The values leave out spin–orbit coupling.", "The remaining notes are on the crystal's structure and ground state.", "r²SCAN puts the magnetic metals Cr, Fe and Co too low in energy beside many of their compounds, so one that has been made can seem unstable, most of all where that element is among its competing phases.", "r²SCAN can give a metal moments that are too large, or that the real one lacks, and can choose the wrong order."], "caution": "The crystal's structure or ground state is in some doubt; see the notes after the results.", "values": {"mean_charges_e": {"Ta": 0.41, "Cr": -0.3, "Fe": -0.88}, "charges_of_unlike_sites_e": {"Ta1": 0.3, "Ta2": 0.33, "Ta3": 0.55}, "mean_basin_volumes_Å3": {"Ta": 15.9, "Cr": 13.3, "Fe": 14.3}}, "structure": {"cell": {"a": 3.081, "c": 15.47}, "sites": [["Ta", "1a", 0, 0, 0], ["Ta", "2g", 0, 0, 0.2022], ["Ta", "2g", 0, 0, 0.4015], ["Cr", "2h", 0.5, 0.5, 0.1013], ["Cr", "2h", 0.5, 0.5, 0.3021], ["Fe", "1d", 0.5, 0.5, 0.5]], "relaxed_in": "r²SCAN", "starting_structure": "a calculated one from the Alexandria database"}, "ground_state": {"method": "r²SCAN", "program": "our DFT code", "energy_above_hull_meV_per_atom": 66, "magnetic_order": "antiferromagnetic", "kind_of_order_is_decided_in_this_method": false}, "notes_on_the_results": {"notes": ["The remaining notes are on the crystal's structure and ground state.", "The magnetic order is undecided, since the lowest states are too close to rank with confidence."]}, "run_times": {"this_property": ["Our DFT code, r²SCAN single point with Bader charges (20 atoms, 288 k-points, spin-polarised): 58 s on 16 vCPUs (AMD EPYC)."]}}